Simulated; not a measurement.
{"formula": "Sc6GeS5", "space_group": "C2/m", "property": "surface energy and work function", "of": {"face": "(1 0 -1)", "termination": "Sc6GeS5, with Sc6GeS5 at 2.63 Å beneath it as cut"}, "method": {"name": "r²SCAN on a slab", "program": "dft", "known_error": "In our r²SCAN tests, work functions were 0.2 eV too low on average and up to 0.7 (37 faces of 16 crystals), and five elements' mean surface energies within 21% of measurement; compounds' are untested."}, "notes": ["The surface stress is rough: in our test on one face of a metal, it went from 0.8 to 1.9 N/m with the mesh and the thickness.", "The cut breaks 12.0 Sc–S (2.63 to 2.64 Å) and 2.4 Sc–Ge (2.63 Å) bonds per nm², for the two new faces together.", "The slab is bare and stoichiometric. A learned potential (PET-OMat) chose its cut and starting positions, from which r²SCAN relaxed it. A reconstruction may have been missed, and no other thickness was tried."], "structure": {"cell": {"a": 6.452, "b": 11.171, "c": 6.451, "beta": 109.49}, "sites": [["Sc", "4i", 0.25, 0, 0.7514], ["Sc", "8j", 0.2507, 0.3341, 0.7507], ["Ge", "2a", 0, 0, 0], ["S", "2d", 0, 0.5, 0.5], ["S", "4g", 0, 0.3332, 0], ["S", "4h", 0, 0.1674, 0.5]], "relaxed_in": "r²SCAN", "starting_structure": "a calculated one from the Alexandria database", "slab": {"atoms": 48, "thickness_A": 10.5, "surface_cell": {"a": 7.45, "b": 11.17, "gamma": 90.0}}}, "values": {"surface_energy_J_per_m2": 0.67, "work_function_eV": 2.99, "tensile_surface_stress_averaged_over_directions_N_per_m": 1.7, "outer_atoms_move_out_from_slab_middle_A": {"Sc": {"least": -0.27, "greatest": -0.15}, "S": 0.08, "Ge": 0.28}}, "ground_state": {"method": "r²SCAN", "program": "dft", "energy_above_hull_meV_per_atom": 7, "magnetic_order": "none"}, "run_times": {"this_property": ["The learned potential PET-OMat, first guess at the structure, which DFT may not use (12 atoms): 7 s on 4 vCPUs (AMD EPYC).", "The learned potential PET-OMat, screening and relaxations of candidate slabs, 3 runs (at most 112 atoms): from 24 s (1 face) to 2.8 min (17 faces) on 16 vCPUs, summing to 3.6 min.", "r²SCAN relaxation in a fixed cell, 3 runs (cell with vacuum): from 27 s (24 atoms, 36 k-points, 5 steps) to 52 s (48 atoms, 20 k-points, 4 steps) on 16 vCPUs (AMD EPYC), summing to 2.1 min.", "r²SCAN single point, 6 runs: from 26 s (12 atoms, 1,000 k-points) to 70 s (48 atoms, 42 k-points, cell with vacuum) on 16 vCPUs (AMD EPYC), summing to 4.6 min.", "Together these used 2.8 vCPU-hours.", "These runs were for 3 cuts of its faces together."]}}